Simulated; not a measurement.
{"formula": "Au2HfAl", "space_group": "Fm-3m", "property": "relaxed structure and ground state", "method": {"name": "vdW-DF-cx", "program": "VASP 6.6.1", "in_general": "The crystal is relaxed with density functional theory in VASP, a plane-wave PAW code, using vdW-DF-cx, a nonlocal van der Waals functional, with spin. DFT starts from a learned potential's guess (PET-MAD or PET-OMat) where that lies near the starting structure, and from the starting structure too where the guess goes far. A few collinear magnetic orders are tried wherever a moment survives, and the relaxation keeps the starting symmetry unless such an order lowers it. All this is at 0 K, for perfectly ordered crystals, without zero-point energy, spin–orbit coupling or a Hubbard U. VASP gives the energies, forces and stresses, and our own optimiser moves the atoms and the cell, with the stress corrected for the finite cutoff."}, "structure": {"cell": {"a": 6.547}, "sites": [["Au", "8c", 0.25, 0.25, 0.25], ["Hf", "4a", 0, 0, 0], ["Al", "4b", 0.5, 0.5, 0.5]], "relaxed_in": "vdW-DF-cx", "starting_structure": "a calculated one from the Materials Project", "before_relaxation": {"space_group": "Fm-3m", "cell": {"a": 6.624}, "sites": [["Au", "8c", 0.25, 0.25, 0.25], ["Hf", "4a", 0, 0, 0], ["Al", "4b", 0.5, 0.5, 0.5]]}}, "values": {"volume_Å3_per_atom": 17.54, "density_g_per_cm3": 14.19, "formation_energy_eV_per_atom": -0.536, "band_gap_eV": 0.0, "magnetic_order": "none"}, "notes_on_the_results": {"notes": ["Relaxed Au₂HfAl: space group Fm-3m, 4 atoms in the primitive cell, 17.54 Å³ per atom, 14.19 g/cm³", "Neighbours: Au has 4 Hf at 2.83 Å, 4 Al at 2.83 Å and 6 Au at 3.27 Å. Hf has 8 Au at 2.83 Å and 6 Al at 3.27 Å. Al has 8 Au at 2.83 Å and 6 Hf at 3.27 Å.", "Formation energy: −0.536 eV per atom, from fcc Au (space group Fm-3m), hcp Hf (space group P6_3/mmc) and fcc Al (space group Fm-3m).", "Magnetism: no moments. No lower state came from starting with parallel spins.", "Band gap (vdW-DF-cx): none, so it is a metal. The density of states at the Fermi level, averaged over about 0.1 eV, is 0.29 per eV per atom."]}, "run_times": {"this_calculation": ["VASP, vdW-DF-cx single point, 3 runs (4 atoms, light settings): from 19 s (7×7×7 k-mesh) to 52 s (7×7×7 k-mesh, spin-polarised) on 16 vCPUs, summing to 92 s.", "The learned potential PET-OMat, finite-difference Hessian to precondition DFT's relaxation, 2 runs (4 atoms): 12 to 13 s each on 4 vCPUs (AMD EPYC).", "VASP, vdW-DF-cx relaxation, 2 runs (4 atoms, 3 steps): 57 s (7×7×7 k-mesh) and 2.1 min (12×12×12 k-mesh) on 16 vCPUs (AMD EPYC).", "VASP, vdW-DF-cx single point with band energies (4 atoms, 9×9×9 k-mesh, bands at 72 k-points): 47 s on 16 vCPUs (AMD EPYC).", "Together these used 88 vCPU-minutes."]}}